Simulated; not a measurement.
{"series": "Wet etching by HF, with 1 further water molecule: MH–H with two M′H₃ groups", "what_changes": "the elements M and M′", "about": "These values are gathered from the members' own records, and the series may have further members that aren't given here. A pair of members is compared in the methods that have both. The methods disagree on it if two put it in opposite orders, each by more than any stated margin, and it's otherwise too close to tell if one is within that margin. Signs are counted likewise. A percentage is null where the mean size is within the margin. Agreement between methods doesn't show that they're right.", "quantities": [{"quantity": "the free energy of the whole reaction with the neutral reagent, between separate molecules with no explicit water at 25 °C, in kJ/mol", "methods_and_checks": ["Each cluster is a free molecule, whose name gives the bond that breaks after a dash, or as atoms 1 and 2 of its SMILES, and one step's rate isn't a film's etch rate. The functionals' values are def2-TZVPD single points by PySCF 2.15.1, in SMD water unless another continuum is named, on B3LYP-D4's structures, which a learned potential proposed, and with B3LYP-D4's vibrations. Any CCSD(T) is Psi4 1.11's DLPNO, with MP2's correction to the basis limit and ωB97M-V's solvation. The separate reactants are the cluster alone, and the etchant with its waters, each at 1 mol/L but for water, which is pure.", "Against eight measured equilibria, ωB97M-V's net reactions are 28 kJ/mol (109%) too favourable for the four in which HF replaces a borate's OH, and 6 (47%) off on average for the rest.", "Against the NBS tables (Wagman et al., J. Phys. Chem. Ref. Data 11, Suppl. 2, 1982), ωB97M-V in SMD hydrates a lone HF 14 kJ/mol (43%) too weakly, and a water 4 kJ/mol (16%) too strongly, which by itself makes the side with HF too high."], "members": [{"member": "SiH(SiH₃)₂–H", "ωB97M-V": -73.3, "PBE0-D3(BJ)": -63.7, "r²SCAN-D4": -78.0, "LC-ωPBE-D3(BJ)": -67.9, "CCSD(T)": -70.8, "ωB97M-V in C-PCM": -77.9}, {"member": "GeH(GeH₃)₂–H", "ωB97M-V": -27.2, "PBE0-D3(BJ)": -18.7, "r²SCAN-D4": -31.8, "LC-ωPBE-D3(BJ)": -21.8, "CCSD(T)": -19.0, "ωB97M-V in C-PCM": -24.4}], "agreement": {"margin": 4.0, "all methods": {"on_each_member's_sign": {"agree": 2, "disagree": 0}, "on_each_pair's_order": {"agree": 1, "disagree": 0}}, "PBE0-D3(BJ) against ωB97M-V": {"on_each_member's_sign": {"agree": 2, "disagree": 0}, "on_each_pair's_order": {"agree": 1, "disagree": 0}, "mean_difference": 9.05, "mean_absolute_difference_as_percent_of_the_mean_size": 18.0, "mean_absolute_difference_in_changes_between_members_as_percent_of_their_mean_size": 2.4}, "r²SCAN-D4 against ωB97M-V": {"on_each_member's_sign": {"agree": 2, "disagree": 0}, "on_each_pair's_order": {"agree": 1, "disagree": 0}, "mean_difference": -4.65, "mean_absolute_difference_as_percent_of_the_mean_size": 9.3, "mean_absolute_difference_in_changes_between_members_as_percent_of_their_mean_size": 0.2}, "LC-ωPBE-D3(BJ) against ωB97M-V": {"on_each_member's_sign": {"agree": 2, "disagree": 0}, "on_each_pair's_order": {"agree": 1, "disagree": 0}, "mean_difference": 5.4, "mean_absolute_difference_as_percent_of_the_mean_size": 10.7, "mean_absolute_difference_in_changes_between_members_as_percent_of_their_mean_size": 0.0}, "CCSD(T) against ωB97M-V": {"on_each_member's_sign": {"agree": 2, "disagree": 0}, "on_each_pair's_order": {"agree": 1, "disagree": 0}, "mean_difference": 5.35, "mean_absolute_difference_as_percent_of_the_mean_size": 10.6, "mean_absolute_difference_in_changes_between_members_as_percent_of_their_mean_size": 12.4}, "ωB97M-V in C-PCM against ωB97M-V": {"on_each_member's_sign": {"agree": 2, "disagree": 0}, "on_each_pair's_order": {"agree": 1, "disagree": 0}, "mean_difference": -0.9, "mean_absolute_difference_as_percent_of_the_mean_size": 7.4, "mean_absolute_difference_in_changes_between_members_as_percent_of_their_mean_size": 16.1}}}]}